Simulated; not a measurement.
{"formula": "MgHf4InC2", "space_group": "P-6m2", "property": "optical response and colour of a metal", "method": {"name": "r²SCAN", "program": "dft", "known_error": "In our tests on 21 metals, its reflectance near 633 nm missed the measured one by 4 percentage points in the median, but by 19 to 28 in copper, TiN and AuAl₂, and in an earlier test by 38 in VN."}, "notes": ["The spectrum is that of independent particles, without local fields or spin–orbit coupling. The free electrons' damping isn't calculated, but taken as 0.1 eV. The transitions between bands are smeared by 0.1 eV, and their lifetimes, which would smooth peaks and dips, are left out.", "A reflectance is a flat surface's at normal incidence, and the colour is that of its mirror reflection in daylight. They and ε are means over polarisations. The film is free-standing and has that mean ε, and the sunlight is AM1.5G. The sphere is far smaller than the wavelength, and a value for a range is a mean over photon energy.", "The lowest plasmon is taken as the first energy at which ε₁ rises through zero with an ε₂ under 2, or under 5 if that zero is sharp. The strongest peak of energy loss can lie far higher. Over 8 eV ε₁ often grazes zero, so the plasmon can be many eV wide, and another zero could have counted. Its energy hasn't been tested against measurement."], "values": {"unscreened_plasma_energy_of_free_electrons_eV": 4.03, "least_unscreened_plasma_energy_over_polarisations_eV": 1.65, "polarisation_of_plasmon_and_onset": "across c", "lowest_plasmon_eV": 15.33, "interband_onset_eV": null, "reflectance_percent": {"450 nm": 43, "550 nm": 44, "633 nm": 46, "650 nm": 49}, "permittivity_at_633_nm": {"ε1": 2.9, "ε2": 14}, "interband_ε2": {"0.5 eV": 28, "0.75 eV": 29, "1 eV": 25, "1.25 eV": 19, "1.5 eV": 19, "2 eV": 14, "3 eV": 11, "5 eV": 8.8}, "colour_CIELAB": {"L*": 72, "a*": 1, "b*": 1, "C*": 1}, "sunlight_absorbed_by_an_opaque_piece_percent": 47, "daylight_through_a_10_nm_film_percent": 32, "width_of_hyperbolic_range_eV": 0.0, "absorption_of_a_small_sphere_in_water_um2_per_um3": {"400 to 700 nm": 18, "700 to 1350 nm": 5.9}, "mean_interband_ε2_from_800_to_2500_nm": 24}, "structure": {"cell": {"a": 3.297, "c": 15.231}, "sites": [["Mg", "1a", 0, 0, 0], ["Hf", "2g", 0, 0, 0.3366], ["Hf", "2h", "1/3", "2/3", 0.1755], ["In", "1d", "1/3", "2/3", 0.5], ["C", "2i", "2/3", "1/3", 0.2567]], "relaxed_in": "r²SCAN", "starting_structure": "a calculated one from the Open Quantum Materials Database"}, "ground_state": {"method": "r²SCAN", "program": "dft", "energy_above_hull_meV_per_atom": 26, "magnetic_order": "none"}, "notes_on_the_results": {"notes": ["The free electrons' plasma energy is 4.03 eV (4.8 across c and 1.7 along c). The plasmon is given for light polarised across c, where the crystal conducts best. That polarisation's ε₁ first rises through zero at 2.01 eV, but with an ε₂ of 8.6 that is too damped to count as a plasmon. The lowest zero that is sharp, or has little loss, is the plasmon at 15.33 eV.", "For light polarised across c, the ε₂ of the transitions between bands is already over 1 at 0.3 eV, the lowest energy that is looked at, so no onset is given. A clear window, in which it stays under 1 just above the plasmon, is looked for only where the plasmon lies under 5 eV.", "At 633 nm, by axis, ε is −1.3 + 8.5i across c and 11 + 24i along c. Depending on the polarisation, it reflects 43% across c and 52% along c, a contrast of 9 points.", "Between 0.5 and 5 eV, a small sphere of it in water absorbs with its most prominent peak at 1.93 eV, where its cross-section for each volume is 18 μm² per μm³ and ε is −2.2 + 8.6i for the polarisation that absorbs most. By 5 eV that cross-section has risen further, to 50. The sphere's plasmon needs ε₁ near −3.5 and a small ε₂.", "From 0.3 eV, the lowest energy that is looked at, to 2.00 eV, ε₁ is negative for one polarisation and positive for another, and that is the widest of several such stretches. But to count as hyperbolic it has to be larger in size than ε₂ in both, and no such range is 0.05 eV wide. Within that stretch it comes nearest at 1.72 eV, where ε is −8.2 + 13i across c and 15 + 15i along c."]}, "run_times": {"this_property": ["r²SCAN single point with independent-particle optics (8 atoms, 507 k-points, 132 bands, k·p interpolation between the k-points): 1.8 min on 4 vCPUs (AMD EPYC)."]}}